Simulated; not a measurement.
{"formula": "La2SiO5", "space_group": "P2_1/c", "property": "point defect", "of": {"defect": "Cl on O's site", "site": ["O", "4e", 0.112, 0.1269, 0.9531]}, "method": {"name": "HSE06 supercell at one k-point, with the atoms held where r²SCAN left them after a search in PBEsol, and corrected for its size", "program": "VASP 6.6.1, with our DFT code for the band gap and the permittivities, and pydefect 0.10.1 for the correction", "known_error": "Twenty donors' levels were 0.13 eV from measured ones on average, but the eight deeper than 0.1 eV were 0.3 off and the worst 1.2."}, "notes": ["VASP then ran HSE06 on six of the defect's structures and on the perfect cell, with the atoms held. Those are the states that were stable in r²SCAN or might become so, and the hybrid hasn't tested any other charge. The valence-band top is the perfect cell's highest level, moved by r²SCAN's step from its k-point to the true top, and the gap of 6.2 eV is HSE06's by our DFT code.", "Only the nearest neighbours are listed, so longer bonds may be left out.", "The remaining notes are on the crystal's structure and ground state.", "The gap in r²SCAN is typically 20 to 30% too narrow, by our tests."], "caution": "Some of these results are doubtful; see the notes after them.", "structure": {"cell": {"a": 9.307, "b": 7.591, "c": 7.023, "beta": 108.86}, "sites": [["La", "4e", 0.0106, 0.125, 0.233], ["La", "4e", 0.3895, 0.1566, 0.0947], ["Si", "4e", 0.299, 0.5755, 0.0421], ["O", "4e", 0.112, 0.1269, 0.9531], ["O", "4e", 0.1207, 0.6313, 0.9944], ["O", "4e", 0.2916, 0.0725, 0.3674], ["O", "4e", 0.3656, 0.0372, 0.7515], ["O", "4e", 0.4087, 0.7412, 0.0529]], "relaxed_in": "r²SCAN", "starting_structure": "a calculated one from the Materials Project"}, "values": {"host_band_gap_eV": 6.24, "stable_charges": null, "transition_levels": [{"charges": "+1/0", "above_valence_band_eV": null, "below_conduction_band_eV": null}, {"charges": "0/-1", "above_valence_band_eV": null, "below_conduction_band_eV": null}]}, "ground_state": {"method": "r²SCAN", "program": "our DFT code", "energy_above_hull_meV_per_atom": 0, "magnetic_order": "none"}, "notes_on_the_results": {"notes": ["Charges from +1 to −3 were calculated, in a supercell of 64 atoms whose images lie 9.7 Å apart. There, at one mean-value k-point, away from Γ, VASP relaxed 20 defect structures with PBEsol, and then, with r²SCAN, the best at each charge that the defect held. A relaxation stops, often at its first step in the second functional, once it is predicted to gain under 4 meV more in the first or 8 meV in the second, and that gain is counted. One that runs out of steps may have up to 50 meV left. The size correction (after Kumagai and Oba) uses a static permittivity of 13.3 to 15.9 by axis. Of three sites it is on the one that is lowest at a charge of +1, by 0.47 and 1.14 eV in PBEsol. Its other charges were started only there, and on another site its levels may differ. Of the five sites that O has, only three were calculated.", "The study in r²SCAN has these doubts. At a charge of 0 the electron settles on La, whose empty 4f levels r²SCAN puts too low, so that charge's energy and levels aren't settled. The closed shell at a charge of −1 came out unstable beside a stable open one, from whose structure it wasn't started. So a lower form or spin of it may have been missed, and its energy and levels aren't settled. A charge more negative than −1 would be unusual for this defect, and isn't counted. Its last electrons may be trapped on the host's atoms beside it. Whether a charge more negative than 0 is stable isn't known, since that turns on an energy that this method can't give. The hybrid ran only on its structures, so a level beside a charge of 0, −1 and −2 isn't settled here either.", "As the Fermi level rises through the gap, the defect's charge seems to go from +1 to 0, then −1, then −2. (+1/0) isn't settled: at a charge of 0, the study in r²SCAN, with self-interaction taken out, traps its electron, and the hybrid binds it less than that study does, and by under 0.6 eV if at all, on a structure from that study. Whatever that state's energy, the charges +1 and −1 cross 5.81 eV above the valence-band top and 0.43 eV below the conduction-band bottom, so the donor level is at least that deep. (0/−1) isn't settled: at a charge of 0, the study in r²SCAN, with self-interaction taken out, traps its electron, and the hybrid binds it less than that study does, and by under 0.6 eV if at all, on a structure from that study. The charge of −1 may not be stable at all, since the state at a charge of 0 may lie lower. (−1/−2) isn't settled, and came out 5.94 eV above the valence-band top and 0.29 eV below the conduction-band bottom.", "Counting from the valence-band top, the study from r²SCAN's energies, in the same gap, has (+1/0) at 5.19 eV; (0/−2) unsettled at 5.97 eV; (−2/−3) at 6.19 eV. That study's energy at a charge of 0 isn't plain r²SCAN's, whose self-interaction tends to spread a carrier. The trapped electron's energy is taken from its orbital, as calculated in the same structure without that carrier. Not all of that study's levels are settled.", "At a charge of +1, it has 4 La at 2.68 to 2.81 Å and 6 O at 2.84 to 3.16 Å, where O had 4 La at 2.39 to 2.46 Å and 6 O at 2.88 to 3.19 Å. At a charge of −1, it has 4 La at 2.57 to 2.85 Å and 2 O at 2.82 to 2.99 Å, where O had 4 La at 2.39 to 2.46 Å and 1 O at 2.88 Å, and lies 0.6 Å off the site. At a charge of −2, with one unpaired electron and 74% of the atoms' spin on two La, it has 4 La at 2.57 to 2.89 Å and 2 O at 2.79 to 2.88 Å, where O had 4 La at 2.39 to 2.46 Å and 1 O at 2.88 Å, and lies 0.9 Å off the site.", "With self-interaction taken out, the study in r²SCAN traps an electron 1.05 eV from the conduction-band bottom, at a charge of 0. Methods can differ by half an eV or more on such a carrier, even on one structure.", "Much of the conduction-band bottom lies on La, whose 4f levels r²SCAN misplaces, so the defect's levels are less sure than usual. That near the conduction-band bottom, and at so high a charge, (−1/−2) may not lie in the gap at all, given the error of the correction for the cell's size.", "These further numbers aren't settled. A state at a charge of 0 isn't counted, since a carrier is bound less than in r²SCAN with its self-interaction taken out. If it is counted, then by HSE06's own states, at +1, 0, −1, −2 and −3, (+1/0) lies 0.47 eV below the conduction-band bottom, and (0/−1) lies 0.38 eV below the conduction-band bottom.", "HSE06 often makes so wide a gap too narrow, by a few tenths of an eV or, in the widest, by over 2 eV, so levels may lie further from one edge or both than is given, and one just inside the true gap may be missed.", "The remaining notes are on the crystal's structure and ground state.", "Learned potentials relaxed some other structures of this formula and put them higher, and DFT didn't calculate them, so one may still be lower."]}, "run_times": {"this_property": ["Our DFT code, r²SCAN single point (32 atoms, 24 k-points): 11 s on 4 vCPUs (AMD EPYC).", "Our DFT code, HSE06 single point with band energies (32 atoms, 12 k-points, bands at 4 k-points): 3.3 min on 16 vCPUs (AMD EPYC).", "Our DFT code, r²SCAN single point with band energies (32 atoms, 54 k-points, bands at 4 k-points): 13 s on 16 vCPUs (Intel Xeon).", "Our DFT code, r²SCAN DFPT Γ-point phonons, permittivity and Born charges with their ground state (32 atoms, 24 k-points, further k-points of its own for the field's response): 65 s on 16 vCPUs (AMD EPYC).", "pydefect, finite-size charge corrections, 32 runs: 2 to 4 s each on 4 vCPUs, summing to 77 s.", "Its runs, timed or not, include those on the perfect crystal, and the semilocal search for the defect's structures."]}}